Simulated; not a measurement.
{"formula": "NiTi3Sb2(PO4)6", "space_group": "R3", "property": "magnetic ground state among collinear orders", "method": {"name": "r²SCAN+U (U = 2.4 eV on Ni and 1.4 eV on Ti)", "program": "dft", "known_error": "On oxides and halides with a U in our tests, it told rightly whether a magnet has a net moment or is an antiferromagnet in 158 of 184, missed measured ordered moments by 0.3 μB on average, and gave an order to 10 of 11 that really have none. Its competing phases and elements may have used any of our builds. Put on one zero, their energies agreed within 0.13 meV per atom in nine of ten, but about one magnetic run in fifty ended in another state."}, "notes": ["The moments are spins alone, and a site's is that within a sphere whose radius is about 0.4 of its atom's shortest bond.", "A label such as Ti1 counts that element's sites, in the structure's order.", "The values with spin–orbit coupling rest on a further run, with no atom moved and the spins started along c. All the others leave it out.", "In our tests on oxides, the gap in r²SCAN with a U missed measured ones by 0.5 eV on average, and was about as often too wide as too narrow."], "caution": "Some of these results are doubtful; see the notes after them.", "structure": {"cell": {"a": 8.428, "c": 23.224}, "sites": [["Ni", "3a", 0, 0, 0.009], ["Ti", "3a", 0, 0, 0.1996], ["Ti", "3a", 0, 0, 0.5024], ["Ti", "3a", 0, 0, 0.6988], ["Sb", "3a", 0, 0, 0.3729], ["Sb", "3a", 0, 0, 0.8825], ["P", "9b", 0.0024, 0.2902, 0.0947], ["P", "9b", 0.0431, 0.6667, 0.2635], ["O", "9b", 0.0265, 0.8127, 0.5406], ["O", "9b", -0.0182, 0.8055, 0.2569], ["O", "9b", 0.0568, 0.2089, 0.746], ["O", "9b", 0.0859, 0.2358, 0.0466], ["O", "9b", 0.1307, 0.4513, 0.8195], ["O", "9b", 0.1683, 0.7097, 0.3152], ["O", "9b", 0.1439, 0.5068, 0.1009], ["O", "9b", 0.1971, 0.7304, 0.6071]], "relaxed_in": "r²SCAN+U (U = 2.4 eV on Ni and 1.4 eV on Ti)", "starting_structure": "a calculated one from the Alexandria database"}, "values": {"magnetic_order": "ferromagnetic", "kind_of_order_is_decided_in_this_method": false, "net_moment_μB_per_formula_unit": 4.0, "magnetisation_T": 0.098, "site_moments_μB": {"Ni": 1.7, "Ti1": 0.75, "Ti2": 0.68, "O4": 0.03}, "with_spin_orbit": {"sizes_of_spin_moments_μB": {"Ni": 1.7, "Ti": {"from": 0.02, "to": 0.74}}, "net_spin_moment_μB_per_formula_unit": 4.0}, "without_it_on_the_same_k_points": {"sizes_of_spin_moments_μB": {"Ni": 1.7, "Ti": {"from": 0.02, "to": 0.75}}, "net_spin_moment_μB_per_formula_unit": 4.0}, "list_of_orders": [{"order": "parallel spins", "energy_meV_per_magnetic_atom": 0}, {"order": "spins opposed in none of the Ni–Ti1 pairs at 4.43 Å, 1/3 of the Ti1–Ti2 pairs at 4.92 Å and 2/3 of the Ni–Ti1 pairs at 5.89 Å", "energy_meV_per_magnetic_atom": 0.1}, {"order": "spins opposed in all of the Ni–Ti1 pairs at 4.43 Å, all of the Ti1–Ti2 pairs at 4.92 Å and all of the Ni–Ti1 pairs at 5.89 Å", "energy_meV_per_magnetic_atom": 0.2}]}, "ground_state": {"method": "r²SCAN+U", "program": "dft", "energy_above_hull_meV_per_atom": 62}, "notes_on_the_results": {"notes": ["By their coarse meshes of k-points, the list's energies can be several meV off.", "The lowest orders that were compared lie within 1 meV per magnetic atom of each other, so in this method the crystal would order only below about 10 K, if at all, unless other pairs of spins couple more strongly.", "The crystal's relaxation moved far from the starting structure.", "The magnetic order is undecided, since the lowest states are too close to rank with confidence. One of them has opposed spins and no net moment, and the values are for another.", "This is the lowest state found from 17 collinear starts. The list's distances and energies, per magnetic atom, are from rougher runs with fewer k-points, on the structure relaxed from parallel spins. With the full k-points, and relaxed only where that promised a gain, the best other state lies 0.1 meV per magnetic atom higher. The list leaves out further states, from +0.2 up. The atoms that count as magnetic here are all of the Ni and 2/3 of the Ti.", "The electrons with a U may settle in several states, and this is the lowest that a search found in this cell."]}}